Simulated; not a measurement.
{"formula": "MnTi2O4", "space_group": "I4_1/a", "property": "refractive index and optical absorption", "method": {"name": "r²SCAN+U by independent particles, moved to HSE06's gap, without excitons, local fields, phonons or spin–orbit coupling", "program": "dft", "known_error": "We have no test on magnets, and in our tests on 54 other crystals with direct gaps over 1.2 eV, it missed the refractive index measured below the gap by 3% on average."}, "notes": ["In a magnet one shift for all transitions is crude, and those within an ion's own shell, which colour many such crystals, are missing.", "HSE06 can hold up moments and open a false gap in a compound that is really a metal, as many with one d electron or a mixed valence are.", "The onsets share the error of HSE06's gap. In our tests on 44 magnetic insulators of 3d metals, HSE06 missed the measured gap, mostly an edge of absorption, by 0.7 eV on average, and was usually too wide.", "The remaining notes are on the crystal's structure and ground state.", "In our tests on oxides, the gap in r²SCAN with a U missed measured ones by 0.5 eV on average, and was about as often too wide as too narrow.", "r²SCAN+U can choose the wrong magnetic order, or give one to a crystal that really has none.", "With a U, an order of the d orbitals can distort a crystal far more than it really does."], "caution": "Some of these results are doubtful; see the notes after them.", "values": {"refractive_index_at_long_wavelengths": 2.17, "electronic_permittivity": 4.71, "refractive_index_at_589_nm": 2.43, "refractive_index_at_589_nm_by_polarisation": {"across c": 2.42, "along c": 2.45}, "birefringence_at_long_wavelengths": 0.004, "birefringence_at_589_nm": 0.027, "abbe_number": null, "onset_of_direct_absorption_at_1_per_μm_eV": 2.03, "onset_above_band_gap_eV": 0.48, "onset_of_direct_absorption_at_10_per_μm_eV": 2.6, "direct_absorption_at_589_nm_per_μm": 2.0, "efficiency_of_an_ideal_solar_cell_0.5_μm_thick_by_direct_absorption_percent": 16.7}, "structure": {"origin_choice": 2, "cell": {"a": 6.106, "c": 8.739}, "sites": [["Mn", "4a", 0, 0.25, 0.125], ["Ti", "8d", 0, 0, 0.5], ["O", "16f", 0.0119, 0.026, 0.7404]], "relaxed_in": "r²SCAN+U (U = 1.7 eV on Mn and 1.4 eV on Ti)", "starting_structure": "a calculated one from the Materials Project"}, "ground_state": {"method": "r²SCAN+U", "program": "dft", "energy_above_hull_meV_per_atom": 0, "magnetic_order": "ferrimagnetic", "kind_of_order_is_decided_in_this_method": false}, "notes_on_the_results": {"notes": ["Every transition is moved up by 0.80 eV, which makes the least direct gap 1.69 eV, as in HSE06. The band gap in HSE06 is 1.55 eV, and without phonons nothing is absorbed between the two.", "The transition across r²SCAN+U's least direct gap, at Γ, is forbidden or nearly so: its Kane energy 2|p|²/m is under 0.01 eV. The first transition at that point whose mean Kane energy is 1 eV or more lies 2.52 eV higher.", "Direct absorption that is under 1 per μm, but can still matter in a thick piece, begins at the least direct gap of 1.69 eV.", "The polarisations' onsets lie close together: their spread, from where one reaches 1 per μm to where all do, is 0.06 eV.", "Up to 9 eV, the mean ε₂, smoothed, has peaks of 3.0 at 2.8 eV, 0.81 at 4.2 eV, 3.3 at 5.7 eV and 6.0 at 7.7 eV.", "Light of 589 nm lies above the direct gap, so the index there is the real part of a complex one, which we haven't tested and which can change fast with the wavelength. The mean index rises by 0.3150 from 656 to 486 nm, for an Abbe number of 4.5, which doesn't count, since the crystal absorbs at or near those wavelengths.", "Sunlight (AM1.5G) offers 27.3 mA/cm² above the band gap of 1.55 eV, of which a film 500 nm thick on a mirror, with no reflection at its front, absorbs 14.7 by direct transitions. With only the radiative loss of a perfect absorber with that gap, a film's efficiency would be 16.7%.", "The remaining notes are on the crystal's structure and ground state.", "The crystal's relaxation began in space group Fd-3m with 14 atoms in the primitive cell, and didn't keep that symmetry.", "The lowest calculated mixture of competing phases rests on the fitted energy of Mn, with which that metal's compounds are usually off by 0.1 eV for each of its atoms, and seldom by over 0.3. Alloys and other metal-rich compounds of Mn are left out in r²SCAN+U, and one of them might lower the mixture.", "The magnetic order is undecided, since the lowest states are too close to rank with confidence.", "The gap depends on the order: in r²SCAN+U and on the same k-points, another state, with opposed spins and no net moment, has a gap that is 0.22 eV wider."]}, "run_times": {"this_property": ["HSE06 single point (14 atoms, 48 k-points, spin-polarised): 3.7 min on 16 vCPUs (Intel Xeon).", "r²SCAN+U single point with independent-particle optics, 2 runs (14 atoms, 6×6×6 k-mesh, spin-polarised): 27 s (1 k-point for the optics, 48 empty bands) and 9.6 min (68 empty bands) on 16 vCPUs (AMD EPYC).", "Together these used 3.7 vCPU-hours."]}}